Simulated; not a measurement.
{"step": "As–H → H in one of that atom's back bonds, in a cell of charge −1", "site": "a dangling bond on As, backed by one As, one Ga and one In", "place": "1.4 Å into the In₀.₅Ga₀.₅As from interface 2, the lower As-terminated (001) face of In₀.₅Ga₀.₅As under Al₂O₃", "stack": "Al₂O₃ on As-terminated In₀.₅Ga₀.₅As(001)", "series": ["H that leaves one passivated site, to end in a back bond (at H108, a dangling bond on As, backed by one As, one Ga and one In) in a stack of Al₂O₃ on As-terminated In₀.₅Ga₀.₅As(001), by the charge", "the step X–H → H in one of that atom's back bonds, in a cell of charge −1 (X is the site's own atom), at the dangling bonds in a stack of Al₂O₃ on As-terminated In₀.₅Ga₀.₅As(001)"], "model": "The clean cell has 247 atoms and is 11.8 × 11.7 Å in the plane. It repeats 20 Å of In₀.₅Ga₀.₅As and 12 Å of amorphous Al₂O₃, with no vacuum. The cell is a periodic stack of 20 Å of In₀.₅Ga₀.₅As(001), at its own r²SCAN lattice in the plane, and 12 Å of amorphous Al₂O₃, of about 3.2 g/cm³. The alloy is ordered, with In and Ga in alternate planes that are normal to the interface. The channel's two faces have 13 As–Al and 4 As–H bonds, and 4 As–As between their own atoms. The film has just enough oxygen to close every shell. The learned potentials NEP89 and PET-MAD melted the film and cooled it over about 110 ps, with restraints that kept the faces' chosen bonds, the layers and a small dipole, and kept it from crystallising. It was chosen from several such quenches for a clean gap and a weak field in the channel, in r²SCAN. r²SCAN made and undid 12 defects in it, to let it settle, and relaxed its atoms and its period. A real interface has many local structures, and this is only one model. Its faces' As was allowed to bond to the film's metal but not to O, which sets a large dipole. Seven As atoms there are threefold. In HSE06 the film's bands, and probably its defects' levels with them, lie 1.7 eV lower against the channel than on a cation-terminated (001) face, and the barrier for electrons is 1.1 eV in place of 2.8. Measured barriers are nearer the latter.", "method": "Plane-wave PAW DFT in our DFT code, with waves that fade out about a cutoff of 510 eV and end at 561, the one k-point (¼, ¼, ¼) and 0.01 eV of Gaussian smearing. A model of springs sketched routes for this step, with its possible partners and the sides from which they meet. A learned potential followed those, and proposed 2 routes. The meta-GGA r²SCAN took a single point at each one's top, and relaxed the ends of each, with all atoms free in a fixed lattice. It ran a climbing-image nudged elastic band of five inner images on 1 of them. The screened hybrid HSE06 then relaxed that route's ends and band again. The values in the double range-separated hybrid HISS are single points on HSE06's structures. A charge's periodic images are removed by this study's own solution of Komsa and Pasquarello's model for layered dielectrics. A band edge is the bulk's in the same functional, lined up by the potential in its layer. Every functional's start, top and end were solved with a search for lower electronic states. This is one step at one site of one model, and another mechanism can be lower. The energies have no vibrations, tunnelling or temperature.", "known_errors": "Against 10 measured activation energies of H₂'s reaction with dangling bonds and of the H's loss, with zero-point terms, HSE06 was 0.35 eV off on average (16% of their size). That missed our marks, but beat predicting no change between like cases. The others' mean misses were: HISS 0.36 eV (17%), r²SCAN 0.39 eV (18%). At the Si and Ge of a channel, its barriers counted from H₂ in the gas were on average 0.33 eV too low (21%), and its energies to free an H atom 0.48 eV too high (18%). Some of the measured barriers count from H₂ dissolved in the oxide, which could move that first error by 0.1 eV (6%) either way. Those are all in Si, SiGe, SiC or SiO₂, and no other material's, passivant's or step's energy was checked. This stack's HSE06 barrier for holes from In₀.₅Ga₀.₅As into amorphous Al₂O₃, as a mean over its interfaces, is 1.17 eV (44%) over one laboratory's measurement. This stack's HSE06 barrier for electrons from the valence edge of In₀.₅Ga₀.₅As into amorphous Al₂O₃, as a mean over its interfaces, is 1.76 eV (52%) under the median of 2 laboratories' measurements. In 162 cases drawn at random, a wider search from another seed found a top over 0.1 eV lower in r²SCAN for 11, by up to 1.05 eV (65% of its barrier). In 124 cases, VASP's r²SCAN barrier on the same structures differed by 0.01 eV on average (0.9%).", "notes": ["In HSE06 and r²SCAN the program warned that an end may lie above its minimum, which would make the barrier from it too low.", "In HSE06, HISS and r²SCAN the start has spin or a change of bonds elsewhere in the stack. Its energy then depends on this thin cell, so no barrier or reaction energy uses it.", "In HSE06, HISS and r²SCAN the top has spin or a change of bonds elsewhere in the stack. Its energy then depends on this thin cell, so no barrier or reaction energy uses it."], "conventions": "The reaction energy is the end's less the start's. Each is this route's own local minimum, with the reactants or the products side by side, and their lowest form can lie well under it. Atoms keep their numbers in the clean stack, but for added ones and the site's own H, which follow those, and z runs across the layers. Each near atom is given in one periodic image, so a bond may cross the cell's edge. An IAO charge is an atom's charge in our DFT code's intrinsic atomic orbitals. This thin cell's gap is wider than the bulk's, so it can hold a carrier on atoms that it would leave in a thick layer.", "bonds_in_HSE06": {"broken": ["As8–Ga14", "In13–Al115"], "formed": ["As5–Al115", "Ga14–H248"]}, "eV over the neutral passivated site alone and an electron at the conduction edge of In₀.₅Ga₀.₅As": {"end": {"HSE06": 1.23, "HISS": 1.16, "r²SCAN": 1.2}}, "paths": {"HSE06": {"distance_along_it_angstrom": [0.0, 0.9, 1.82, 2.54, 3.14, 3.72, 4.31], "uncorrected_energy_eV": [0.0, 0.23, 0.89, 0.7, 0.67, 0.74, 0.7], "lengths_angstrom": {"As5–Al115": [3.28, 3.4, 3.39, 3.31, 3.17, 2.83, 2.55], "As8–Ga14": [2.52, 2.5, 2.85, 3.3, 3.44, 3.43, 3.42], "In13–Al115": [2.79, 2.79, 2.79, 2.8, 2.81, 2.96, 3.28], "Ga14–H248": [3.39, 2.93, 2.2, 1.96, 1.93, 1.9, 1.82]}}, "r²SCAN": {"distance_along_it_angstrom": [0.0, 0.92, 1.85, 2.56, 3.32, 3.94, 4.5], "uncorrected_energy_eV": [0.0, 0.23, 0.84, 0.64, 0.59, 0.63, 0.6], "lengths_angstrom": {"As5–Al115": [3.24, 3.37, 3.38, 3.31, 3.16, 2.82, 2.55], "As8–Ga14": [2.53, 2.5, 2.84, 3.3, 3.43, 3.41, 3.41], "In13–Al115": [2.79, 2.78, 2.78, 2.79, 2.8, 2.95, 3.26], "Ga14–H248": [3.41, 2.94, 2.22, 1.96, 1.88, 1.85, 1.79]}}}, "hydrogen's_vibrations_in_r²SCAN": {"moving_atoms_with_all_others_held": ["H248"], "harmonic_modes_per_cm": {"start": [498, 621, 2212], "top": ["147i", 507, 2008], "end": [544, 590, 1288]}, "zero_point_energy_to_add_eV": {"barrier": {"H": -0.051, "D": -0.036}, "reverse_barrier": {"H": 0.006, "D": 0.004}, "reaction_energy": {"H": -0.056, "D": -0.04}}}, "electrons_in_HSE06": {"gap of In₀.₅Ga₀.₅As, eV": 0.52, "start": {"iao_charges": {"H248": 0.01, "As8": 0.1, "Ga14": 0.08}, "hirshfeld_spins": {"As5": 0.29, "As2": 0.12, "Al115": 0.12, "In13": 0.1}}, "top": {"iao_charges": {"H248": 0.04, "As8": -0.04, "Ga14": 0.12}, "hirshfeld_spins": {"As5": 0.3, "As2": 0.12, "Al115": 0.12, "In13": 0.1}}, "end": {"iao_charges": {"H248": -0.05, "As8": -0.02, "Ga14": 0.12}, "hirshfeld_spins": {"Ga14": 0.17, "As8": 0.17, "As5": 0.1, "As22": 0.06}, "localised orbitals over the valence edge of In₀.₅Ga₀.₅As": [{"eV": 0.89, "spin": "up", "filling": 1.0, "largest_shares": {"Ga14": 0.13, "As8": 0.12, "As5": 0.09, "H248": 0.09}}]}}, "ends_in_HSE06": {"start": [{"atom": "H248", "bonds_angstrom": {"As8": 1.503}}, {"atom": "As8", "bonds_angstrom": {"H248": 1.503, "As7": 2.468, "Ga14": 2.525, "In11": 2.628}, "bond_angles_degrees": [98.6, 104.6, 109.2, 112.1, 113.9, 117.2]}, {"atom": "Ga14", "bonds_angstrom": {"As5": 2.446, "As23": 2.493, "As22": 2.498, "As8": 2.525}, "bond_angles_degrees": [87.1, 89.1, 110.7, 115.3, 119.6, 138.1]}], "end": [{"atom": "H248", "bonds_angstrom": {"As8": 1.63, "Ga14": 1.819}, "bond_angles_degrees": [165.5]}, {"atom": "As8", "bonds_angstrom": {"H248": 1.63, "As7": 2.459, "In11": 2.6}, "bond_angles_degrees": [101.8, 102.3, 103.0]}, {"atom": "Ga14", "bonds_angstrom": {"H248": 1.819, "As22": 2.478, "As23": 2.55, "As5": 2.666}, "bond_angles_degrees": [90.8, 96.6, 103.8, 111.0, 119.2, 137.3]}]}, "near_atoms_in_HSE06_angstrom": {"start": {"H248": [1.01, -0.81, -0.66], "As8": [0.64, -1.1, 0.77], "Ga14": [-0.31, 0.94, 1.92], "O241": [0.47, 0.95, -2.46], "As5": [-0.61, 2.9, 0.49], "Al233": [-0.89, -0.14, -2.88], "Al147": [-0.56, 2.38, -1.87], "O205": [-2.04, 1.03, -2.14], "As7": [-0.88, -3.0, 0.4], "O167": [-0.18, -1.69, -2.74], "As23": [-1.72, -0.56, 3.33], "Al182": [2.05, 0.66, -3.17], "Al111": [-0.12, -3.3, -2.05], "In11": [2.71, -2.14, 2.0], "In15": [-3.2, -1.98, 1.65], "As1": [3.77, 1.75, 0.35], "As22": [1.16, 2.36, 3.35], "O156": [1.78, -3.41, -2.34], "O159": [3.74, 0.96, -2.79], "O136": [2.57, -0.91, -3.9], "In13": [-3.08, 3.79, 1.41], "As24": [1.13, -3.46, 3.61], "Al173": [2.02, -2.61, -3.93], "Al115": [-3.07, 4.02, -1.37], "As3": [3.43, -4.25, 0.6], "Ga30": [-0.31, 3.85, 4.67]}, "top, those over 0.1 Å from the start": {"H248": [0.0, 0.0, 0.0], "As8": [0.78, -1.26, 0.38], "Ga14": [-0.18, 0.86, 2.02], "As5": [-0.56, 2.8, 0.53], "In11": [2.7, -2.03, 2.1], "As3": [3.44, -4.13, 0.61]}, "end, those over 0.1 Å from the start": {"H248": [0.16, 0.03, 0.77], "As8": [0.87, -1.29, 0.12], "Ga14": [-0.48, 1.3, 1.9], "As5": [-1.14, 3.31, 0.28], "Al147": [-0.59, 2.32, -1.95], "O205": [-2.01, 0.93, -2.14], "O167": [-0.13, -1.79, -2.92], "As23": [-1.69, -0.47, 3.27], "In11": [2.54, -2.01, 1.97], "As22": [1.11, 2.58, 3.31], "In13": [-3.32, 4.01, 1.77], "Al115": [-2.88, 3.93, -1.47], "As3": [3.49, -4.14, 0.63], "Ga30": [-0.33, 3.97, 4.74]}}, "other_routes_in_r²SCAN": ["Its start relaxed to quite another structure."], "run_times": ["r²SCAN relaxation in our DFT code (247 atoms): 162 s on 16 vCPUs (AMD EPYC).", "r²SCAN single point with a search for lower states in our DFT code, 4 runs (247 atoms): 108 to 292 s each on 32 vCPUs (AMD EPYC, Intel Xeon).", "sketches of the reaction's routes from a model of springs: 5 s on 2 vCPUs (AMD EPYC).", "searches for saddles and their ends with a learned potential, and not DFT (247 atoms): 30 s on one shared H100.", "r²SCAN single point in our DFT code, 2 runs (247 atoms): 130 to 225 s each on 16 vCPUs (AMD EPYC).", "r²SCAN relaxation of a reaction's end in our DFT code, 4 runs (247 atoms): 468 to 1,539 s each on 16 vCPUs (AMD EPYC, Intel Xeon, Intel Xeon 6975P-C).", "r²SCAN elastic band in our DFT code (247 atoms): 2,229 s on 32 vCPUs (AMD EPYC).", "HSE06 relaxation in our DFT code (247 atoms): 280 s on 32 vCPUs (AMD EPYC).", "HSE06 single point with a search for lower states in our DFT code (247 atoms): 54 s on one H200.", "HSE06 relaxation of a reaction's end in our DFT code, 2 runs (247 atoms): 786 to 1,526 s each on 32 vCPUs (Intel Xeon).", "HSE06 elastic band in our DFT code (247 atoms): 333 s on one H100.", "HSE06 single point with a search for lower states in our DFT code, 3 runs (247 atoms): 61 to 69 s each on one H100.", "HISS single point with a search for lower states in our DFT code, 3 runs (247 atoms): 68 to 72 s each on one H100.", "HISS single point with a search for lower states in our DFT code (247 atoms): 81 s on one H200.", "r²SCAN displacements of hydrogen in our DFT code, 3 runs (247 atoms): 687 to 1,818 s each on 16 vCPUs (AMD EPYC, Intel Xeon)."]}